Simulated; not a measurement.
{"formula": "CuRhAsO6", "space_group": "Cc", "property": "relaxed structure and formation energy", "method": {"name": "r²SCAN+U (U = 3 eV on Cu)", "program": "dft", "known_error": "On oxides, oxysalts and halides of mono- and divalent Cu in our tests, each left out of the fit of its elements' energies, it missed measured formation enthalpies by 0.02 eV per atom on average. Its competing phases and elements may have used any of our builds. Put on one zero, their energies agreed within 0.13 meV per atom in nine of ten, but about one magnetic run in fifty ended in another state."}, "notes": ["A learned potential took the relaxation's first steps, and DFT finished it. No distortion of lower symmetry was looked for, except any that an order of spins or orbitals brings, so the crystal may be unstable against one.", "The hull is built from a list of measured and predicted phases of these elements, in the same method. Most of those were relaxed by a learned potential and then loosely by DFT, which in a few left the potential's cell as it was.", "The energies of the metals with a U, and of O₂, F₂ and Cl₂, each have a shift that is fitted to measured formation enthalpies.", "A label such as O1 counts that element's sites, in the structure's order.", "Our list of phases has no other structure of this formula, so none was compared.", "The calculation leaves out spin–orbit coupling, which is strong on Rh, and can change or remove the moments, and with them the order and any gap.", "r²SCAN+U can choose the wrong magnetic order, or give one to a crystal that really has none.", "Where Cu is beyond divalent, the gap and the moments can be false: r²SCAN with a U gave both to LaCuO₃, whose films are paramagnetic metals (Wang et al., arXiv:2504.07369, 2025).", "With a U, an order of the d orbitals can distort a crystal far more than it really does."], "caution": "Some of these results are doubtful; see the notes after them.", "structure": {"cell": {"a": 5.064, "b": 8.394, "c": 8.772, "beta": 95.66}, "sites": [["Cu", "4a", 0, 0.0003, 0], ["Rh", "4a", 0.0012, 0.3373, 0.7512], ["As", "4a", 0.0008, 0.327, 0.2508], ["O", "4a", 0.123, 0.4898, 0.1359], ["O", "4a", 0.1496, 0.1769, 0.1342], ["O", "4a", 0.1766, 0.1716, 0.6367], ["O", "4a", 0.3227, 0.3263, 0.3667], ["O", "4a", 0.3495, 0.3229, 0.8684], ["O", "4a", 0.3768, 0.0111, 0.8656]], "relaxed_in": "r²SCAN+U (U = 3 eV on Cu)", "before_relaxation": {"source": "a calculated one from the Alexandria database", "space_group": "P-31c", "cell": {"a": 5.01, "c": 8.717}, "sites": [["Cu", "2b", 0, 0, 0], ["Rh", "2c", "1/3", "2/3", 0.25], ["As", "2d", "2/3", "1/3", 0.25], ["O", "12i", 0.0152, 0.3627, 0.6305]]}}, "values": {"formation_energy_eV_per_atom": -0.988, "energy_above_hull_meV_per_atom": 106, "band_gap_eV": 0.1, "gap_is_direct": false, "least_direct_gap_eV": 0.27, "density_g_per_cm3": 6.04, "volume_Å3_per_atom": 10.31, "magnetic_order": "antiferromagnetic", "kind_of_order_is_decided_in_this_method": true, "net_moment_μB_per_formula_unit": 0.0, "dimensions_of_bonding": 3, "is_polar": false, "nearest_neighbours_Å": {"As–O": 1.83, "Rh–O": 1.91, "Cu–O": 1.99}, "neighbours": {"Cu": "6 O (4 at 1.99 to 2.03 and 2 at 2.34 to 2.35 Å) [CuO₆ octahedron, uneven bonds, angles 86 to 95°]", "Rh": "6 O at 1.91 to 1.98 Å [RhO₆ octahedron, angles 78 to 97°]", "As": "6 O (2 at 1.83 and 4 at 1.84 Å) [AsO₆ octahedron, angles 84 to 95°]", "O1 and O6": "1 As at 1.84 Å, 1 Rh at 1.91 Å (As–O–Rh 97 to 98°) and 1 Cu at 2.34 to 2.35 Å", "O2, O3, O4 and O5": "1 As at 1.83 to 1.84 Å, 1 Rh at 1.96 to 1.98 Å and 1 Cu at 1.99 to 2.03 Å"}, "shortest_distances_of_other_pairs_Å": {"Cu–Rh": 3.45}, "lowest_mixture_of_other_formulas": [{"formula": "Cu3(AsO4)2", "space_group": "P2_1/c", "share_of_atoms": 0.361, "formation_energy_eV_per_atom": -1.177, "structure_is_from": "the Materials Project"}, {"formula": "RhO2", "space_group": "P4_2/mnm", "share_of_atoms": 0.333, "formation_energy_eV_per_atom": -1.055, "structure_is_from": "the Materials Project"}, {"formula": "CuAs2O6", "space_group": "C2/m", "share_of_atoms": 0.25, "formation_energy_eV_per_atom": -1.266, "structure_is_from": "Alexandria"}, {"formula": "O2", "share_of_atoms": 0.056}], "energy_above_that_mixture_meV_per_atom": 106}, "notes_on_the_results": {"notes": ["The crystal's structure is within 0.1 Å of space group C2/c.", "The crystal's relaxation began in space group P-31c with 18 atoms in the primitive cell, and didn't keep that symmetry.", "Through its 6 O, Cu shares corners with 6 Rh and 6 As. Through its 6 O, Rh shares edges with 3 As, and corners with 6 Cu. Through its 6 O, As shares edges with 3 Rh, and corners with 6 Cu.", "The formation energy is relative to Cu's fitted energy, fcc Rh, black As (not its usual form) and O₂'s fitted energy.", "Occupations of the d shells' natural orbitals, out of 1 for each spin, with U = 3 eV on Cu: Cu, majority 1.00, 0.99 × 3, 0.98 and minority 1.00, 0.99 × 2, 0.98, 0.29.", "The electrons with a U may settle in several states, and this is the lowest that a search found in this cell. The orbitals with a U have less symmetry than the starting structure, and the atoms were free to follow.", "The band gap is indirect, from a point near k = (0.58, 0.04, 0.28) to a point near k = (0.04, 0.17, 0.13). The least direct gap lies at a point near k = (0.52, 0.04, 0.21). Here k is in the reciprocal axes of the conventional cell.", "The crystal has moments on Rh, which has no U, and in our tests on such compounds so narrow a gap in r²SCAN+U was typically a seventh of HSE06's."]}, "run_times": {"relaxation_and_ground_state": ["The learned potential PET-MAD, first guess at the structure, which DFT may not use (18 atoms): 11 s on 4 vCPUs (AMD EPYC).", "r²SCAN+U single point (18 atoms, 75 k-points, spin-polarised): 24 s on 4 vCPUs (AMD EPYC).", "r²SCAN+U search for the lowest filling of the orbitals, 3 runs (18 atoms, 18 k-points, spin-polarised, light settings): 32 s to 2.6 min each on 4 vCPUs (AMD EPYC), summing to 4.9 min.", "r²SCAN+U single point, 10 runs (18 atoms): from 16 s (168 k-points, light settings) to 29 s (32 k-points, spin-polarised, light settings) on 4 vCPUs (AMD EPYC), summing to 4.0 min.", "r²SCAN+U single point, 19 runs (spin-polarised): from 13 s (18 atoms, 192 k-points, light settings) to 64 s (72 atoms, 48 k-points, light settings) on 16 vCPUs (AMD EPYC), summing to 11 min.", "r²SCAN+U relaxation, 8 runs (spin-polarised): from 23 s (18 atoms, 216 k-points, 2 steps) to 3.6 min (36 atoms, 108 k-points, 9 steps) on 16 vCPUs (AMD EPYC), summing to 11 min.", "r²SCAN+U single point with band energies, 5 runs (18 atoms, 216 k-points, spin-polarised): from 44 s (bands at 15 k-points) to 1.8 min (bands at 355 k-points) on 16 vCPUs (AMD EPYC), summing to 5.1 min.", "Together these used 7.8 vCPU-hours."]}}